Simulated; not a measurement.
{"formula": "ZrRhPdCu", "space_group": "Pmmm", "property": "relaxed structure and formation energy", "method": {"name": "r²SCAN", "program": "dft", "known_error": "On alloys and other crystals with few anions or none in our tests, it missed measured formation enthalpies by 0.05 eV per atom and volumes by 1.5% on average. Its competing phases and elements may have used any of our builds. Put on one zero, their energies agreed within 0.13 meV per atom in nine of ten, but about one magnetic run in fifty ended in another state."}, "notes": ["A learned potential took the relaxation's first steps, and DFT finished it. No distortion of lower symmetry was looked for, except any that an order of spins or orbitals brings, so the crystal may be unstable against one.", "The hull is built from a list of measured and predicted phases of these elements, in the same method. Most of those were relaxed by a learned potential and then loosely by DFT, which in a few left the potential's cell as it was.", "In our tests the cohesive energies of 22 transition metals missed by 0.4 eV per atom on average, and a compound carries its elements' errors in proportion.", "The states at the Fermi level are averaged over about 0.1 eV.", "The formation energy is relative to ω-Zr (lower in r²SCAN than its usual form), fcc Rh, fcc Pd (ferromagnetic in r²SCAN, unlike the real metal; the moments lower that metal by about 10 meV per Pd atom) and fcc Cu.", "Our list of phases has no other structure of this formula, so none was compared."], "structure": {"cell": {"a": 3.673, "b": 3.925, "c": 4.177}, "sites": [["Zr", "1a", 0, 0, 0], ["Rh", "1f", 0.5, 0.5, 0], ["Pd", "1d", 0.5, 0, 0.5], ["Cu", "1g", 0, 0.5, 0.5]], "relaxed_in": "r²SCAN", "before_relaxation": {"source": "a calculated one from the Alexandria database", "space_group": "Pmmm", "cell": {"a": 3.726, "b": 3.954, "c": 4.225}, "sites": [["Zr", "1a", 0, 0, 0], ["Rh", "1f", 0.5, 0.5, 0], ["Pd", "1d", 0.5, 0, 0.5], ["Cu", "1g", 0, 0.5, 0.5]]}}, "values": {"formation_energy_eV_per_atom": -0.657, "energy_above_hull_meV_per_atom": 3, "cohesive_energy_eV_per_atom": 5.44, "band_gap_eV": 0.0, "states_at_fermi_level_per_eV_per_atom": 0.18, "unenhanced_sommerfeld_coefficient_mJ_per_K2_per_mol_of_atoms": 0.43, "density_g_per_cm3": 10.04, "volume_Å3_per_atom": 15.06, "magnetic_order": "none", "dimensions_of_bonding": 3, "is_polar": false, "nearest_neighbours_Å": {"Pd–Cu": 2.69, "Zr–Rh": 2.69}, "neighbours": {"Zr": "4 Rh at 2.69 Å, 4 Pd at 2.78 Å and 4 Cu at 2.87 Å [cuboctahedron]", "Rh": "4 Zr at 2.69 Å, 4 Cu at 2.78 Å and 4 Pd at 2.87 Å [cuboctahedron]", "Pd": "4 Cu at 2.69 Å, 4 Zr at 2.78 Å and 4 Rh at 2.87 Å [cuboctahedron]", "Cu": "4 Pd at 2.69 Å, 4 Rh at 2.78 Å and 4 Zr at 2.87 Å [cuboctahedron]"}, "shortest_distances_of_other_pairs_Å": {"Zr–Zr": 3.67, "Rh–Rh": 3.67, "Pd–Pd": 3.67, "Cu–Cu": 3.67}, "lowest_mixture_of_other_formulas": [{"formula": "ZrPd3", "space_group": "P6_3/mmc", "share_of_atoms": 0.286, "formation_energy_eV_per_atom": -0.847, "structure_is_from": "the Materials Project"}, {"formula": "ZrRh2Cu", "space_group": "P4/mmm", "share_of_atoms": 0.286, "formation_energy_eV_per_atom": -0.65, "structure_is_from": "Alexandria"}, {"formula": "ZrPdCu4", "space_group": "F-43m", "share_of_atoms": 0.214, "formation_energy_eV_per_atom": -0.342, "structure_is_from": "OQMD"}, {"formula": "Zr2Rh3Cu", "space_group": "P-3m1", "share_of_atoms": 0.214, "formation_energy_eV_per_atom": -0.745, "structure_is_by_analogy": true}], "energy_above_that_mixture_meV_per_atom": 3}, "notes_on_the_results": {"notes": ["No lower state came from starting with parallel spins.", "Its electrons could fill whole bands, but these overlap the next by at least 1.72 eV."]}, "run_times": {"relaxation_and_ground_state": ["The learned potential PET-MAD, first guess at the structure, which DFT may not use (4 atoms): 10 s on 4 vCPUs (AMD EPYC).", "r²SCAN single point, 4 runs (4 atoms): from 4 s (504 k-points, light settings) to 12 s (504 k-points, spin-polarised, light settings) on 4 vCPUs (AMD EPYC), summing to 31 s.", "r²SCAN relaxation (4 atoms, 640 k-points, 5 steps): 20 s on 4 vCPUs (Intel Xeon).", "r²SCAN relaxation (4 atoms, 3,432 k-points, 5 steps): 15 s on 16 vCPUs (AMD EPYC).", "r²SCAN single point with band energies (4 atoms, 720 k-points, bands at 564 k-points): 18 s on 4 vCPUs (AMD EPYC).", "Together these used 9.3 vCPU-minutes."]}}